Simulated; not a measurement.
{"formula": "SrYAgSe3", "space_group": "P2_1/m", "property": "refractive index and optical absorption", "method": {"name": "r²SCAN+rVV10 by independent particles, moved to HSE06's gap, without excitons, local fields, phonons or spin–orbit coupling", "program": "dft", "known_error": "In our tests on 54 crystals with direct gaps over 1.2 eV, it missed the refractive index measured below the gap by 3% on average, while Abbe numbers were about a quarter too high, and absorption near the edge was often only half the measured."}, "notes": ["The onsets share the error of HSE06's gap. In our tests on 80 compounds of Cu or Ag, HSE06 missed the measured gap by 0.35 eV on average, and was usually too narrow.", "Coordinates of k are in the reciprocal axes of the conventional cell.", "The remaining notes are on the crystal's structure and ground state.", "r²SCAN+rVV10 puts Cu's and Ag's filled d levels too high, so such a compound's gap is typically 0.6 to 1.1 eV too narrow, and can close."], "caution": "Some of these results are doubtful; see the notes after them.", "values": {"refractive_index_at_long_wavelengths": 2.53, "electronic_permittivity": 6.41, "refractive_index_at_589_nm": 2.77, "refractive_index_at_589_nm_by_polarisation": {"at 17° from c": 2.72, "at 32° from a": 2.76, "along b": 2.82}, "birefringence_at_long_wavelengths": 0.021, "birefringence_at_589_nm": 0.101, "abbe_number": null, "onset_of_direct_absorption_at_1_per_μm_eV": 2.32, "onset_above_band_gap_eV": 0.63, "onset_of_direct_absorption_at_10_per_μm_eV": 3.31, "direct_absorption_at_589_nm_per_μm": 0.21, "efficiency_of_an_ideal_solar_cell_0.5_μm_thick_by_direct_absorption_percent": 12.5}, "structure": {"cell": {"a": 8.379, "b": 4.149, "c": 9.244, "beta": 104.37}, "sites": [["Ag", "2e", 0.0893, 0.25, 0.0845], ["Sr", "2e", 0.2002, 0.25, 0.7439], ["Y", "2e", 0.6772, 0.25, 0.6649], ["Se", "2e", 0.0963, 0.25, 0.3713], ["Se", "2e", 0.5617, 0.25, 0.3439], ["Se", "2e", 0.7388, 0.25, 0.9836]], "relaxed_in": "r²SCAN+rVV10", "starting_structure": "a calculated one from the Open Quantum Materials Database"}, "ground_state": {"method": "r²SCAN+rVV10", "program": "dft", "energy_above_hull_meV_per_atom": 0, "magnetic_order": "none"}, "notes_on_the_results": {"notes": ["Every transition is moved up by 0.49 eV, which makes the least direct gap 1.76 eV, as in HSE06. The band gap in HSE06 is 1.69 eV, and without phonons nothing is absorbed between the two.", "The transition across r²SCAN+rVV10's least direct gap, at the zone-boundary point k = (0, 0, 0.5), is weak: its Kane energy 2|p|²/m is 0.02 eV, as a mean over polarisations. The first transition at that point whose mean Kane energy is 1 eV or more lies 1.26 eV higher.", "Direct absorption that is under 1 per μm, but can still matter in a thick piece, begins at the least direct gap of 1.76 eV.", "Some polarisation reaches 1 per μm at 2.13 eV, and at 2.73 eV all of them do, a spread of 0.60 eV. The first polarisation lies along b and the last at 13° from c, 90° apart.", "Up to 9 eV, the mean ε₂, smoothed by 0.1 eV, has peaks of 8.7 at 4.2 eV and 7.9 at 6.0 eV.", "Light of 589 nm lies above the direct gap, so the index there is the real part of a complex one, which we haven't tested and which can change fast with the wavelength. The mean index rises by 0.1839 from 656 to 486 nm, for an Abbe number of 9.6, which doesn't count, since the crystal absorbs at or near those wavelengths.", "Sunlight (AM1.5G) offers 22.8 mA/cm² above the band gap of 1.69 eV, of which a film 500 nm thick on a mirror, with no reflection at its front, absorbs 9.9 by direct transitions. With only the radiative loss of a perfect absorber with that gap, a film's efficiency would be 12.5%.", "The remaining notes are on the crystal's structure and ground state.", "The crystal's relaxation moved far from the starting structure."]}, "run_times": {"this_property": ["HSE06 single point with band energies (12 atoms, 48 k-points, bands at 3 k-points): 29 s on 16 vCPUs (AMD EPYC).", "r²SCAN+rVV10 single point with independent-particle optics (12 atoms, 60 k-points, 30-point k-mesh for the optics, 165 bands, k·p interpolation between the k-points): 72 s on 4 vCPUs (AMD EPYC).", "r²SCAN+rVV10 single point with independent-particle optics (12 atoms, 60 k-points, 1 k-point for the optics, 39 empty bands): 30 s on 4 vCPUs (AMD EPYC).", "Together these used 15 vCPU-minutes."]}}